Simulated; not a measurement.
{"formula": "C5H8N2O3", "space_group": "P2_1", "property": "Bader charges", "method": {"name": "r²SCAN+rVV10, with Bader's analysis of the density", "program": "our DFT code", "known_error": "In our tests on over 100 crystals, our DFT code's and VASP's mean charges of an element differed by 0.01 e in the median, and by about 0.3 e at most, in perchlorates, where our DFT code's match a calculation with all the electrons."}, "notes": ["Sites are numbered by element in the order of the structure's list, and are given only where an element's atoms differ by 0.05 e or more.", "A Bader charge is not an oxidation state: in a salt it's usually smaller, and in an alloy it also counts how the atoms share the space.", "Our own script averages the atoms' charges, and gives any maximum of the density on a bond between two like atoms of a non-metal or metalloid to those atoms.", "The remaining notes are on the crystal's structure and ground state.", "In a crystal of molecules, the gap in r²SCAN+rVV10 was typically 35 to 45% narrower than by G₀W₀ in our tests."], "structure": {"cell": {"a": 4.855, "b": 6.424, "c": 9.375, "beta": 89.52}, "sites": [["C", "2a", -0.0126, 0, 0.2569], ["C", "2a", 0.1074, 0.8773, 0.752], ["C", "2a", 0.1346, 0.92, 0.123], ["C", "2a", 0.1529, 0.4152, 0.3282], ["C", "2a", 0.1999, 0.0394, 0.3712], ["H", "2a", -0.0196, 0.8863, 0.0417], ["H", "2a", 0.146, 0.3742, 0.7048], ["H", "2a", 0.1192, 0.5453, 0.4009], ["H", "2a", 0.2413, 0.7751, 0.1497], ["H", "2a", 0.3098, 0.4682, 0.2515], ["H", "2a", 0.3581, 0.6537, 0.8311], ["H", "2a", 0.3255, 0.0638, 0.9688], ["H", "2a", 0.4081, 0.2655, 0.476], ["O", "2a", 0.2425, 0.0291, 0.7957], ["O", "2a", 0.3161, 0.8884, 0.4264], ["O", "2a", 0.3237, 0.0736, 0.0736], ["N", "2a", 0.1816, 0.6807, 0.7745], ["N", "2a", 0.2525, 0.236, 0.4059]], "relaxed_in": "r²SCAN+rVV10", "starting_structure": "a measured one from the Crystallography Open Database"}, "values": {"mean_charges_e": {"C": 0.87, "H": 0.26, "O": -1.24, "N": -1.33}, "charges_of_unlike_sites_e": {"C1": 0.37, "C2": 1.54, "C3": 0.52, "C4": 0.35, "C5": 1.56, "H1": 0.04, "H2": 0.11, "H3": 0.1, "H4": 0.04, "H5": 0.1, "H6": 0.5, "H7": 0.64, "H8": 0.51, "O1": -1.26, "O2": -1.26, "O3": -1.2}, "mean_basin_volumes_Å3": {"C": 6.3, "H": 4.6, "O": 17.2, "N": 13.1}}, "ground_state": {"method": "r²SCAN+rVV10", "program": "our DFT code", "energy_above_hull_meV_per_atom": 165, "magnetic_order": "none"}, "notes_on_the_results": {"notes": ["The remaining notes are on the crystal's structure and ground state.", "Its volume ends 6% smaller than in the measured structure from which it began. The calculation leaves out thermal and zero-point expansion.", "Another structure of this formula, a measured one (COD 2008677) in space group P2_1/c, made of separate C₅H₆O₂N₂ and H₂O groups, lies 29 meV per atom below the crystal."]}, "run_times": {"this_property": ["Our DFT code, r²SCAN+rVV10 single point with Bader charges (36 atoms, 120 k-points): 20 s on 16 vCPUs (AMD EPYC)."]}}